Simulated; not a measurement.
{"formula": "MgP2O6", "space_group": "C2/c", "property": "point defect", "of": {"defect": "interstitial Li"}, "method": {"name": "HSE06 supercell at one k-point, with the atoms held where r²SCAN left them after a search in PBEsol, and corrected for its size", "program": "VASP 6.6.1, with our DFT code for the band gap and the permittivities, and pydefect 0.10.1 for the correction", "known_error": "This sort of defect wasn't checked systematically, but donors' levels deeper than 0.1 eV were 0.3 eV from measured ones on average, and anion vacancies' 0.5 eV."}, "notes": ["Charges from +1 to −1 were calculated, in a supercell of 108 atoms whose images lie 10.0 Å apart. There, at one mean-value k-point, away from Γ, VASP relaxed seven defect structures with PBEsol, and then, with r²SCAN, the best at each charge that the defect held. A relaxation stops, often at its first step in the second functional, once it is predicted to gain under 4 meV more in the first or 8 meV in the second, and that gain is counted. One that runs out of steps may have up to 50 meV left. The size correction (after Kumagai and Oba) uses a static permittivity of 4.6 to 6.0 by axis.", "Only its likeliest places were calculated, so a lower one may have been missed. Only the nearest neighbours are listed, so longer bonds may be left out.", "The remaining notes are on the crystal's structure and ground state.", "The gap in r²SCAN is typically 20 to 30% too narrow, by our tests."], "caution": "Some of these results are doubtful; see the notes after them.", "values": {"host_band_gap_eV": 7.74, "stable_charges": [1], "further_charges_may_be_stable": true, "transition_levels": []}, "structure": {"cell": {"a": 11.749, "b": 8.261, "c": 9.982, "beta": 119.04}, "sites": [["Mg", "4c", 0.25, 0.25, 0], ["Mg", "4e", 0, 0.5526, 0.25], ["P", "8f", 0.0088, 0.2383, 0.4768], ["P", "8f", 0.1972, 0.0096, 0.6967], ["O", "8f", 0.0289, 0.3809, 0.4033], ["O", "8f", 0.0493, 0.2588, 0.9185], ["O", "8f", 0.0759, 0.1072, 0.1517], ["O", "8f", 0.1444, 0.146, 0.5665], ["O", "8f", 0.2016, 0.4191, 0.8246], ["O", "8f", 0.2333, 0.0795, 0.8474]], "relaxed_in": "r²SCAN", "starting_structure": "a calculated one from the Materials Project"}, "ground_state": {"method": "r²SCAN", "program": "our DFT code", "energy_above_hull_meV_per_atom": 0, "magnetic_order": "none"}, "notes_on_the_results": {"notes": ["VASP then ran HSE06 on three of the defect's structures and on the perfect cell, with the atoms held. Those are the states that were stable in r²SCAN or might become so, and the hybrid hasn't tested any other charge. The valence-band top is the perfect cell's highest level, moved by r²SCAN's step from its k-point to the true top, and the gap of 7.7 eV is HSE06's by our DFT code.", "The study in r²SCAN has these doubts. A charge more negative than 0 would be unusual for this defect, and isn't counted. Whether a charge more negative than +1 is stable isn't known, since that turns on an energy that this method can't give. The hybrid ran only on its structures, so a level beside a charge of −1 isn't settled here either.", "As the Fermi level rises through the gap, the defect's charge seems to go from +1 to −1. (+1/−1) isn't settled, and came out 5.32 eV above the valence-band top and 2.42 eV below the conduction-band bottom. It takes more than one electron at once (negative U), and there the charge 0 lies 1.09 eV higher.", "Counting from the valence-band top, the study from r²SCAN's energies, in the same gap, has (+1/−1) at 5.26 eV. Not all of that study's levels are settled.", "At a charge of +1, it has 4 O at 1.93 to 2.19 Å. At a charge of −1, it has 3 O at 1.79 to 2.11 Å, and one P atom has moved 1.2 Å away from it.", "At a charge of −1 the defect has more electrons than its kind usually holds. The extra electrons may be trapped on the host's atoms beside it, and no run shows whether they would be lower if trapped far away.", "HSE06 often makes so wide a gap too narrow, by a few tenths of an eV or, in the widest, by over 2 eV, so levels may lie further from one edge or both than is given, and one just inside the true gap may be missed.", "Another form of this crystal is 2 meV per atom lower, so this one may be unstable to a distortion that this supercell can't hold."]}, "run_times": {"this_property": ["Our DFT code, r²SCAN single point (36 atoms, 30 k-points): 37 s on 4 vCPUs (AMD EPYC).", "Our DFT code, HSE06 single point with band energies (36 atoms, 16 k-points, bands at 1 k-point): 1.8 min on 16 vCPUs (AMD EPYC).", "Our DFT code, r²SCAN single point with band energies (36 atoms, 48 k-points, bands at 4 k-points): 10 s on 16 vCPUs (AMD EPYC).", "Our DFT code, r²SCAN DFPT Γ-point phonons, permittivity and Born charges with their ground state (36 atoms, 30 k-points, further k-points of its own for the field's response): 94 s on 16 vCPUs (AMD EPYC).", "pydefect, finite-size charge corrections, 9 runs: 2 to 3 s each on 4 vCPUs, summing to 24 s.", "Its runs, timed or not, include those on the perfect crystal, and the semilocal search for the defect's structures."]}}